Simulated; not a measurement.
{"formula": "Sr2YPdO6", "space_group": "Fm-3m", "property": "electric field gradients and quadrupole couplings", "method": {"name": "r²SCAN", "program": "dft", "known_error": "In our tests on 74 crystals, none a known magnet or with a U, 83 quadrupole couplings lay typically 10% from the measured ones, but small ones can be far off, and in four salts with nearly degenerate d orbitals Fe's Mössbauer splittings were mostly 1.6 to 3 times too large."}, "notes": ["The gradients are for atoms at rest. Vzz is the tensor's principal value of largest size. A coupling is the size of eQVzz/h, for the isotope's tabulated quadrupole moment Q (Stone, IAEA, INDC(NDS)-0833, 2021).", "The gradients are those of the magnetic state, whose order, uneven filling of the orbitals or slight distortion can give a site a gradient or an asymmetry that the structure's symmetry forbids. Where it makes a site's atoms differ, the largest is given. An NQR line leaves out the hyperfine field of that order, which would split it.", "The remaining notes are on the crystal's structure and ground state.", "Without a U, r²SCAN can turn an insulating oxide or halide with moments into a metal.", "r²SCAN can give a metal moments that are too large, or that the real one lacks, and can choose the wrong order."], "caution": "The crystal's structure or ground state is in some doubt; see the notes after the results.", "values": {"sites": {"Sr": {"Vzz_1e21_V_per_m2": 0.0}, "Y": {"Vzz_1e21_V_per_m2": 0.0}, "Pd": {"Vzz_1e21_V_per_m2": 0.0}, "O": {"Vzz_1e21_V_per_m2": 8.93, "asymmetry": 0.0, "Vzz_axis": "along ⟨100⟩ (along its bonds to Pd and Y)", "isotope": "17O", "quadrupole_coupling_size_MHz": 5.53, "highest_NQR_line_MHz": 1.66}}}, "structure": {"cell": {"a": 8.211}, "sites": [["Sr", "8c", 0.25, 0.25, 0.25], ["Y", "4a", 0, 0, 0], ["Pd", "4b", 0.5, 0.5, 0.5], ["O", "24e", 0.2634, 0, 0]], "relaxed_in": "r²SCAN", "starting_structure": "a calculated one from the Alexandria database"}, "ground_state": {"method": "r²SCAN", "program": "dft", "energy_above_hull_meV_per_atom": 89, "magnetic_order": "ferromagnetic"}, "notes_on_the_results": {"notes": ["Among the atoms of O, Vzz lies along 3 different directions.", "By Löwdin's projections, O's p orbital along the axis of Vzz holds 1.48 electrons, and the two across it 1.72 each on average. These counts move charge from anions to cations, so they compare only between sites with like neighbours, and to about 0.03 electron. In our tests such counts followed large changes of a gradient, but not always those of about 10%.", "The remaining notes are on the crystal's structure and ground state.", "The Pd ions lie on a symmetry axis and, by a rough count from the net moment, may have their d level partly filled. Uniform strains that split it led to no clearly lower state, but no run started from a Jahn–Teller distortion that alternates from ion to ion. So r²SCAN could have missed a gap that needs such a distortion, or an order of the orbitals or charges."]}, "run_times": {"this_property": ["r²SCAN single point with electric field gradients, 2 runs (10 atoms, spin-polarised): 17 s (11×11×11 k-mesh) and 23 s (14×14×14 k-mesh) on 16 vCPUs (Intel Xeon).", "r²SCAN single point (10 atoms, 9×9×9 k-mesh, spin-polarised): 39 s on 4 vCPUs (Intel Xeon).", "Together these used 13 vCPU-minutes."]}}